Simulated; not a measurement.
{"formula": "Ti3VRh12", "space_group": "P4/mmm", "property": "optical response and colour of a metal", "method": {"name": "r²SCAN", "program": "dft", "known_error": "In our tests on 21 metals, its reflectance near 633 nm missed the measured one by 4 percentage points in the median, but by 19 to 28 in copper, TiN and AuAl₂, and in an earlier test by 38 in VN."}, "notes": ["The spectrum is that of independent particles, without local fields or spin–orbit coupling. The free electrons' damping isn't calculated, but taken as 0.1 eV. The transitions between bands are smeared by 0.1 eV, and their lifetimes, which would smooth peaks and dips, are left out.", "A reflectance is a flat surface's at normal incidence, and the colour is that of its mirror reflection in daylight. They and ε are means over polarisations. The film is free-standing and has that mean ε, and the sunlight is AM1.5G. The sphere is far smaller than the wavelength, and a value for a range is a mean over photon energy.", "The lowest plasmon is taken as the first energy at which ε₁ rises through zero with an ε₂ under 2, or under 5 if that zero is sharp. The strongest peak of energy loss can lie far higher. Over 8 eV ε₁ often grazes zero, so the plasmon can be many eV wide, and another zero could have counted. Its energy hasn't been tested against measurement."], "structure": {"cell": {"a": 3.808, "c": 15.24}, "sites": [["Ti", "1a", 0, 0, 0], ["Ti", "2g", 0, 0, 0.2497], ["V", "1b", 0, 0, 0.5], ["Rh", "1c", 0.5, 0.5, 0], ["Rh", "1d", 0.5, 0.5, 0.5], ["Rh", "2h", 0.5, 0.5, 0.2519], ["Rh", "4i", 0, 0.5, 0.126], ["Rh", "4i", 0, 0.5, 0.3789]], "relaxed_in": "r²SCAN", "starting_structure": "a calculated one from the Alexandria database"}, "values": {"unscreened_plasma_energy_of_free_electrons_eV": 5.65, "least_unscreened_plasma_energy_over_polarisations_eV": 5.4, "polarisation_of_plasmon_and_onset": "none, as they are those of the mean ε", "lowest_plasmon_eV": 9.55, "interband_onset_eV": null, "reflectance_percent": {"450 nm": 71, "550 nm": 69, "633 nm": 67, "650 nm": 67}, "permittivity_at_633_nm": {"ε1": 0.89, "ε2": 50}, "interband_ε2": {"0.5 eV": 37, "0.75 eV": 38, "1 eV": 58, "1.25 eV": 49, "1.5 eV": 59, "2 eV": 50, "3 eV": 28, "5 eV": 6.3}, "colour_CIELAB": {"L*": 86, "a*": 0, "b*": -2, "C*": 2}, "sunlight_absorbed_by_an_opaque_piece_percent": 31, "daylight_through_a_10_nm_film_percent": 7, "width_of_hyperbolic_range_eV": 0.0, "absorption_of_a_small_sphere_in_water_um2_per_um3": {"400 to 700 nm": 6.2, "700 to 1350 nm": 2.5}, "mean_interband_ε2_from_800_to_2500_nm": 49}, "ground_state": {"method": "r²SCAN", "program": "dft", "energy_above_hull_meV_per_atom": 0, "magnetic_order": "none"}, "notes_on_the_results": {"notes": ["The free electrons' plasma energy is 5.65 eV (5.8 across c and 5.4 along c). The mean ε₁ first rises through zero at 0.75 eV, but with an ε₂ of 46 that is too damped to count as a plasmon. The lowest zero that is sharp, or has little loss, is the plasmon at 9.55 eV.", "Up to 8 eV, the mean ε₂ of the transitions between bands has a local peak of 59 at 1.5 eV. It is already over 1 at 0.3 eV, the lowest energy that is looked at, so no onset is given. A clear window, in which it stays under 1 just above the plasmon, is looked for only where the plasmon lies under 5 eV.", "At 633 nm, by axis, ε is 1.5 + 49i across c and −0.29 + 50i along c.", "The absorption of a small sphere of it in water has no strong, clear peak between 0.5 and 5 eV, but rises to 58 μm² per μm³ by 5 eV. The sphere's plasmon needs ε₁ near −3.5 and a small ε₂.", "From 1.57 eV to 1.64 eV, ε₁ is negative for one polarisation and positive for another, and that is the widest of several such stretches. But to count as hyperbolic it has to be larger in size than ε₂ in both, and no such range is 0.05 eV wide. Within that stretch it comes nearest at 1.60 eV, where ε is −0.78 + 53i across c and 9.0 + 60i along c."]}, "run_times": {"this_property": ["r²SCAN single point with independent-particle optics (16 atoms, 256 k-points, 128-point k-mesh for the optics, 279 bands, k·p interpolation between the k-points): 4.0 min on 4 vCPUs (AMD EPYC)."]}}